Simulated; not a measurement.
{"series": "Wet etching by H₃PO₄, with 3 further water molecules: Si–NHSiH₃, with NH₂ or SiH₃ on the centre", "what_changes": "the number of SiH₃ groups on the centre", "about": "These values are gathered from the members' own records, and the series may have further members that aren't given here. A pair of members is compared in the methods that have both. The methods disagree on it if two put it in opposite orders, each by more than any stated margin, and it's otherwise too close to tell if one is within that margin. Signs are counted likewise. A percentage is null where the mean size is within the margin. Agreement between methods doesn't show that they're right.", "quantities": [{"quantity": "the free-energy barrier at 25 °C, in kJ/mol, as the largest rise from the separate reactants, their complex or an intermediate", "methods_and_checks": ["Each cluster is a free molecule, whose name gives the bond that breaks after a dash, or as atoms 1 and 2 of its SMILES, and one step's rate isn't a film's etch rate. The functionals' values are def2-TZVPD single points by PySCF 2.15.1, in SMD water unless another continuum is named, on B3LYP-D4's structures, which a learned potential proposed, and with B3LYP-D4's vibrations. Any CCSD(T) is Psi4 1.11's DLPNO, with MP2's correction to the basis limit and ωB97M-V's solvation. The separate reactants are the cluster alone, and the etchant with its waters, each at 1 mol/L but for water, which is pure. Every method's barrier is along the path whose top is the lowest found by ωB97M-V, though it may start from a minimum beside that path, and every method's highest free energy is on that same path, which needn't be the lowest by the other methods. These calculations missed their check against measurements. ωB97M-V's barriers are 13 kJ/mol (17%) off on average for molecules in water, and order 49 of 53 clearly different pairs rightly, but its differences are about as far off as the measured ones are large. Against films' etch rates it's 27 kJ/mol (30%) off for Si, Ge and their compounds, and 44 (54%) too low for metals' oxides. It orders only 24 of 35 clear pairs of films rightly, and wrongly makes nitride faster than silica in dilute HF, and Ge slower than Si in H₂O₂."]}, {"quantity": "the path's highest free energy above the separate reactants at 25 °C, in kJ/mol", "methods_and_checks": ["Each cluster is a free molecule, whose name gives the bond that breaks after a dash, or as atoms 1 and 2 of its SMILES, and one step's rate isn't a film's etch rate. The functionals' values are def2-TZVPD single points by PySCF 2.15.1, in SMD water unless another continuum is named, on B3LYP-D4's structures, which a learned potential proposed, and with B3LYP-D4's vibrations. Any CCSD(T) is Psi4 1.11's DLPNO, with MP2's correction to the basis limit and ωB97M-V's solvation. The separate reactants are the cluster alone, and the etchant with its waters, each at 1 mol/L but for water, which is pure. Every method's barrier is along the path whose top is the lowest found by ωB97M-V, though it may start from a minimum beside that path, and every method's highest free energy is on that same path, which needn't be the lowest by the other methods. These calculations missed their check against measurements. ωB97M-V's barriers are 13 kJ/mol (17%) off on average for molecules in water, and order 49 of 53 clearly different pairs rightly, but its differences are about as far off as the measured ones are large. Against films' etch rates it's 27 kJ/mol (30%) off for Si, Ge and their compounds, and 44 (54%) too low for metals' oxides. It orders only 24 of 35 clear pairs of films rightly, and wrongly makes nitride faster than silica in dilute HF, and Ge slower than Si in H₂O₂."], "members": [{"member": "Si(NH₂)₃–NHSiH₃", "ωB97M-V": 7.8, "PBE0-D3(BJ)": 4.6, "r²SCAN-D4": 4.5, "LC-ωPBE-D3(BJ)": 4.6, "CCSD(T)": 16.0, "ωB97M-V in C-PCM": 18.1}, {"member": "Si(SiH₃)(NH₂)₂–NHSiH₃", "ωB97M-V": 15.7, "PBE0-D3(BJ)": 11.4, "r²SCAN-D4": 14.3, "LC-ωPBE-D3(BJ)": 8.4, "ωB97M-V in C-PCM": 28.1}, {"member": "Si(SiH₃)₂(NH₂)–NHSiH₃", "ωB97M-V": 19.1, "PBE0-D3(BJ)": 16.3, "r²SCAN-D4": 15.4, "LC-ωPBE-D3(BJ)": 15.2, "ωB97M-V in C-PCM": 27.7}, {"member": "Si(SiH₃)₃–NHSiH₃", "ωB97M-V": 56.5, "PBE0-D3(BJ)": 62.0, "r²SCAN-D4": 65.2, "LC-ωPBE-D3(BJ)": 52.4, "ωB97M-V in C-PCM": 74.4}], "agreement": {"margin": 4.0, "all methods": {"on_each_member's_sign": {"agree": 4, "disagree": 0}, "on_each_pair's_order": {"agree": 4, "disagree": 0, "too_close_to_tell": 2}}, "PBE0-D3(BJ) against ωB97M-V": {"on_each_member's_sign": {"agree": 4, "disagree": 0}, "on_each_pair's_order": {"agree": 5, "disagree": 0, "too_close_to_tell": 1}, "mean_difference": -1.2, "mean_absolute_difference_as_percent_of_the_mean_size": 15.9, "mean_absolute_difference_in_changes_between_members_as_percent_of_their_mean_size": 19.9}, "r²SCAN-D4 against ωB97M-V": {"on_each_member's_sign": {"agree": 4, "disagree": 0}, "on_each_pair's_order": {"agree": 5, "disagree": 0, "too_close_to_tell": 1}, "mean_difference": 0.075, "mean_absolute_difference_as_percent_of_the_mean_size": 17.3, "mean_absolute_difference_in_changes_between_members_as_percent_of_their_mean_size": 26.2}, "LC-ωPBE-D3(BJ) against ωB97M-V": {"on_each_member's_sign": {"agree": 4, "disagree": 0}, "on_each_pair's_order": {"agree": 4, "disagree": 0, "too_close_to_tell": 2}, "mean_difference": -4.63, "mean_absolute_difference_as_percent_of_the_mean_size": 18.7, "mean_absolute_difference_in_changes_between_members_as_percent_of_their_mean_size": 8.4}, "ωB97M-V in C-PCM against ωB97M-V": {"on_each_member's_sign": {"agree": 4, "disagree": 0}, "on_each_pair's_order": {"agree": 5, "disagree": 0, "too_close_to_tell": 1}, "mean_difference": 12.3, "mean_absolute_difference_as_percent_of_the_mean_size": 49.6, "mean_absolute_difference_in_changes_between_members_as_percent_of_their_mean_size": 20.1}}}, {"quantity": "the free energy of the whole reaction with the neutral reagent, between separate molecules with no explicit water at 25 °C, in kJ/mol", "methods_and_checks": ["Each cluster is a free molecule, whose name gives the bond that breaks after a dash, or as atoms 1 and 2 of its SMILES, and one step's rate isn't a film's etch rate. The functionals' values are def2-TZVPD single points by PySCF 2.15.1, in SMD water unless another continuum is named, on B3LYP-D4's structures, which a learned potential proposed, and with B3LYP-D4's vibrations. Any CCSD(T) is Psi4 1.11's DLPNO, with MP2's correction to the basis limit and ωB97M-V's solvation. The separate reactants are the cluster alone, and the etchant with its waters, each at 1 mol/L but for water, which is pure.", "Against eight measured equilibria, ωB97M-V's net reactions are 28 kJ/mol (109%) too favourable for the four in which HF replaces a borate's OH, and 6 (47%) off on average for the rest."], "members": [{"member": "Si(NH₂)₃–NHSiH₃", "note": "The form of N[Si](N)(N)OP(=O)(O)O that is used has NH₃(Si) and O(P) in place of the named form's NH₂(Si) and OH(P), since none was found that is clearly lower by ωB97M-V.", "ωB97M-V": -74.6, "PBE0-D3(BJ)": -76.4, "r²SCAN-D4": -79.8, "LC-ωPBE-D3(BJ)": -78.6, "CCSD(T)": -73.0, "ωB97M-V in C-PCM": -64.8}, {"member": "Si(SiH₃)(NH₂)₂–NHSiH₃", "note": "The form of N[Si](N)([SiH3])OP(=O)(O)O that is used has NH₃(Si) and O(P) in place of the named form's NH₂(Si) and OH(P), since none was found that is clearly lower by ωB97M-V.", "ωB97M-V": -61.3, "PBE0-D3(BJ)": -61.8, "r²SCAN-D4": -65.3, "LC-ωPBE-D3(BJ)": -65.0, "CCSD(T)": -59.8, "ωB97M-V in C-PCM": -53.1}, {"member": "Si(SiH₃)₂(NH₂)–NHSiH₃", "note": "The form of N[Si]([SiH3])([SiH3])OP(=O)(O)O that is used has NH₃(Si) and O(P) in place of the named form's NH₂(Si) and OH(P), since none was found that is clearly lower by ωB97M-V.", "ωB97M-V": -44.1, "PBE0-D3(BJ)": -43.7, "r²SCAN-D4": -48.3, "LC-ωPBE-D3(BJ)": -45.6, "CCSD(T)": -43.4, "ωB97M-V in C-PCM": -37.3}, {"member": "Si(SiH₃)₃–NHSiH₃", "ωB97M-V": -26.6, "PBE0-D3(BJ)": -21.3, "r²SCAN-D4": -25.3, "LC-ωPBE-D3(BJ)": -23.9, "CCSD(T)": -24.9, "ωB97M-V in C-PCM": -29.1}], "agreement": {"margin": 4.0, "all methods": {"on_each_member's_sign": {"agree": 4, "disagree": 0}, "on_each_pair's_order": {"agree": 6, "disagree": 0}}, "PBE0-D3(BJ) against ωB97M-V": {"on_each_member's_sign": {"agree": 4, "disagree": 0}, "on_each_pair's_order": {"agree": 6, "disagree": 0}, "mean_difference": 0.85, "mean_absolute_difference_as_percent_of_the_mean_size": 3.9, "mean_absolute_difference_in_changes_between_members_as_percent_of_their_mean_size": 13.8}, "r²SCAN-D4 against ωB97M-V": {"on_each_member's_sign": {"agree": 4, "disagree": 0}, "on_each_pair's_order": {"agree": 6, "disagree": 0}, "mean_difference": -3.02, "mean_absolute_difference_as_percent_of_the_mean_size": 7.1, "mean_absolute_difference_in_changes_between_members_as_percent_of_their_mean_size": 12.2}, "LC-ωPBE-D3(BJ) against ωB97M-V": {"on_each_member's_sign": {"agree": 4, "disagree": 0}, "on_each_pair's_order": {"agree": 6, "disagree": 0}, "mean_difference": -1.62, "mean_absolute_difference_as_percent_of_the_mean_size": 5.8, "mean_absolute_difference_in_changes_between_members_as_percent_of_their_mean_size": 13.8}, "CCSD(T) against ωB97M-V": {"on_each_member's_sign": {"agree": 4, "disagree": 0}, "on_each_pair's_order": {"agree": 6, "disagree": 0}, "mean_difference": 1.38, "mean_absolute_difference_as_percent_of_the_mean_size": 2.7, "mean_absolute_difference_in_changes_between_members_as_percent_of_their_mean_size": 1.9}, "ωB97M-V in C-PCM against ωB97M-V": {"on_each_member's_sign": {"agree": 4, "disagree": 0}, "on_each_pair's_order": {"agree": 6, "disagree": 0}, "mean_difference": 5.57, "mean_absolute_difference_as_percent_of_the_mean_size": 13.2, "mean_absolute_difference_in_changes_between_members_as_percent_of_their_mean_size": 23.8}}}]}